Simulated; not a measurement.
{"formula": "PbPdPaSe3", "space_group": "P2_1/m", "property": "orbital make-up of the electronic states", "method": {"name": "r²SCAN+rVV10, with Löwdin's projections of the states", "program": "our DFT code", "known_error": "In our tests on 61 crystals, our DFT code and VASP agreed within 0.05 eV on a centre and 1 point on a share nine times in ten, but another choice of orbitals often changes a share by 10 to 60% of itself, and typically moves a centre by 0.1 eV, or by 0.3 for an early metal's d and 0.7 for a metal's p."}, "notes": ["Our DFT code projects the states on free atoms' orbitals, made orthogonal by Löwdin's method, and our own script averages over energy, so counts and shares are approximate.", "A shell's centre is the mean energy of the middle 80% of its filled states, over all its element's atoms, and its marks are the means around their 10% and 90% points. Its count includes its share of the bonds, so a formally empty shell has one too.", "Energies are from the valence-band top, and states are counted down to −12 eV, or −17 for Pb 6s, Pb 6p, Pa 6d and Se 4p. A shell may have gaps between its marks, so its centre is a mean and needn't be a level. Weight in a distant band can pull a mark far out, and the centre too.", "In reality the 5f states of Pa are much changed by spin–orbit coupling and by correlation, which are left out, so their figures are only a rough guide.", "The shares of the highest filled and the lowest empty state are means over any states that are degenerate with them. Those within 0.3 eV can differ, since a flatter band nearby can outweigh that state.", "The rest of the states lies in shells that aren't named, such as most elements' outer s, or in no orbital, as between the atoms. Most metals' empty p shells aren't projected on, so their neighbours' counts and shares take in part of that weight.", "The d shell of Pa is wide enough to take in part of the neighbours' states, so its weight in the filled states can be too high.", "These states are calculated without spin–orbit coupling, which would split Pb 6p and Se 4p, and could mix or swap the make-up of the band edges.", "The remaining notes are on the crystal's structure and ground state.", "Few compounds of Pa have been made, so a missing competing phase is likelier than usual.", "A partly filled 5f shell has several states in r²SCAN, and a calculation can end in one that is up to 0.1 eV per atom above the lowest, with another gap and another ranking of the magnetic orders.", "r²SCAN puts the filled 5f levels of protactinium too high and the empty ones too low, so the real gap may be much wider than r²SCAN's.", "The ground state's band edges weren't searched for again with spin–orbit coupling, so its gap with that may be too wide. The ground state's two gaps alone don't show whether spin–orbit coupling has inverted the bands.", "With spin–orbit coupling a gap in r²SCAN+rVV10 is usually too narrow, unless the bands are inverted, so it needn't be nearer the real one than the gap without.", "r²SCAN+rVV10 can choose the wrong magnetic order, or give one to a crystal that really has none."], "caution": "The crystal's structure or ground state is in some doubt; see the notes after the results.", "values": {"filled_shells": {"Pb 6s": {"electrons_per_atom": 1.9, "centre_eV": -8.36, "lower_mark_eV": -9.7, "upper_mark_eV": -2.8}, "Pb 6p": {"electrons_per_atom": 1.7, "centre_eV": null, "lower_mark_eV": null, "upper_mark_eV": -1.6}, "Pd 4d": {"electrons_per_atom": 9.3, "centre_eV": -2.94, "lower_mark_eV": -4.8, "upper_mark_eV": -1.4}, "Pa 6d": {"electrons_per_atom": 2.5, "centre_eV": null, "lower_mark_eV": null, "upper_mark_eV": -2.0}, "Pa 5f": {"electrons_per_atom": 1.8, "centre_eV": -1.08, "lower_mark_eV": -3.5, "upper_mark_eV": 0.0}, "Se 4p": {"electrons_per_atom": 4.4, "centre_eV": -3.53, "lower_mark_eV": -5.2, "upper_mark_eV": -1.7}}, "shares_within_0.3_eV_of_the_valence_band_top_percent": {"Pa 5f": 92, "Pd 4d": 3, "Se 4p": 2, "Pb 6p": 2, "Pa 6d": 1, "the rest": 1}, "shares_within_0.3_eV_of_the_conduction_band_bottom_percent": {"Pa 5f": 52, "Pb 6p": 16, "Pa 6d": 15, "Se 4p": 7, "Pd 4d": 4, "the rest": 6}, "shares_of_the_highest_filled_state_percent": {"Pa 5f": 94, "Pd 4d": 2, "Se 4p": 2, "Pb 6p": 1, "Pa 6d": 1, "the rest": 1}, "shares_of_the_lowest_empty_state_percent": {"Pb 6p": 33, "Pa 5f": 27, "Pa 6d": 17, "Pd 4d": 9, "Se 4p": 8, "the rest": 7}}, "structure": {"cell": {"a": 7.755, "b": 4.155, "c": 9.95, "beta": 102.4}, "sites": [["Pb", "2e", 0.1982, 0.25, 0.3346], ["Pd", "2e", 0.0538, 0.25, 0.6066], ["Pa", "2e", 0.6863, 0.25, 0.1596], ["Se", "2e", 0.071, 0.25, 0.8639], ["Se", "2e", 0.5775, 0.25, 0.859], ["Se", "2e", 0.7255, 0.25, 0.4461]], "relaxed_in": "r²SCAN+rVV10", "starting_structure": "a calculated one from the Alexandria database"}, "ground_state": {"method": "r²SCAN+rVV10", "program": "our DFT code", "energy_above_hull_meV_per_atom": 74, "magnetic_order": "antiferromagnetic"}, "notes_on_the_results": {"notes": ["Part of Pb 6p lies far down, among the s bands, which pull its lower mark down to −10.0 eV, and can pull its centre too, which comes out at −4.00 eV, so neither is given as a value.", "Part of Pa 6d lies far down, among the s bands, which pull its lower mark down to −13.4 eV, and can pull its centre too, which comes out at −4.86 eV, so neither is given as a value.", "The remaining notes are on the crystal's structure and ground state.", "The ground state's moments on protactinium are the spins alone, without the orbital moments that spin–orbit coupling brings. The real moments on protactinium, and their order, may be quite different, or they may vanish.", "Against the structure on which the magnetic orders were first compared, the lowest one's relaxation strains the crystal by up to 2.6% and shifts atoms by up to 0.09 Å."]}, "run_times": {"this_property": ["Our DFT code, r²SCAN+rVV10 single point with density of states (24 atoms, 48 k-points, 336-point k-mesh for the density of states, spin-polarised): 9.2 min on 16 vCPUs (Intel Xeon)."]}}